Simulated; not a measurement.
{"material": "amorphous Si₇₂Zr₂₀B₈ oxide", "family": "silicate glasses and oxynitrides", "design": {"base": "Si", "second": "B", "second_percent": 8, "third": "Zr", "third_percent": 20, "fourth": null, "fourth_percent": 0, "nitrogen": 0}, "nominal_atomic_percent": {"B": 2.7, "O": 66.22, "Si": 24.32, "Zr": 6.76}, "method": "The learned potential PET-MAD-S 1.6 cooled 6 melts of about 99 atoms (starting temperature 4400 to 4500 K) at 120 K/ps, with its pressure corrected to DFT's, to 45% of their starting temperature, and then to 300 K in a few ps. r²SCAN+rVV10 then relaxed each glass's atoms and volume at 0 K. Springs kept the hot anions from pairing. So fast a quench leaves more disorder than a real glass has, and the composition may really crystallise or unmix. VASP then calculated the cells in r²SCAN+rVV10 at one k-point, without spin. A cell counts as relaxed if no force is over 0.15 eV/Å. A learned potential proposes how the ions follow a strain or a field, and directions in which it slides are pinned. That can leave one cell's modulus a fifth too high. The moduli are Voigt's averages, an upper bound. Neighbours are counted within 1.32 times the cation's usual distance to its three nearest anions, and their means are over the cations. The mean bond length averages each kind of bond's median. The formation energy is from the elements' crystals and molecules, whose runs had their own cutoff and k-meshes, with no correction. The electrons' responses are plain r²SCAN's. The spectrum is of independent electrons on a finer mesh, with the empty bands raised by HSE06's shift. Tauc's line is fitted where α is 30,000 to 200,000 per cm, and no gap is given where it ends well below the cells' lowest transitions. The index is at 633 nm, from ε∞ in a finite field, with that spectrum's dispersion.", "check_against_measurements": {"summary": "Against measurements on dense films and bulk glasses of oxides and oxynitrides, this method's mean error, and its root-mean-square error in a change, were: density 1% low and 5% (45 cases); Young's modulus 18% low and 21% (29 cases); index 1% high and 3% (34 cases); dielectric constant κ 3% low and 37% (76 cases); Tauc gap 13% low and 23% (31 cases, and 1 with no value). Over amorphous materials of all sorts, they were 1% high and 2% for 50 bond lengths, and 1% high and 13% for 53 coordination numbers. No formation energy or thermal conductivity was compared.", "properties": {"density": {"bar": "met", "least_change_taken_as_resolved": "12%"}, "Young's modulus": {"bar": "missed, with an error in a change of 21% (23% among films), against a bar of 11% and 64% for predicting no change", "least_change_taken_as_resolved": "26%"}, "refractive index": {"bar": "missed, with an error in a change of 4.1% among films, against a bar of 3.5% and 19% for predicting no change", "least_change_taken_as_resolved": "7%"}, "dielectric constant κ": {"bar": "missed, with an error in a change of 37% (45% among films), against a bar of 15% and 90% for predicting no change", "least_change_taken_as_resolved": "57%"}, "Tauc gap": {"bar": "missed, with an error in a change of 23%, against a bar of 9% and 39% for predicting no change", "least_change_taken_as_resolved": "26%"}, "mean bond length": {"bar": "missed, with an error in a change of 2.7% among films, against a bar of 2% and 22% for predicting no change", "least_change_taken_as_resolved": "4%"}, "mean coordination number": {"bar": "missed, with an error in a change of 13% (15% among films), against a bar of 10% and 69% for predicting no change", "least_change_taken_as_resolved": "17%"}}}, "density_g_per_cm3": {"mean": 2.641, "standard_error": 0.029, "cells": 6}, "youngs_modulus_gpa": {"mean": 57.498, "standard_error": 4.113, "cells": 5}, "refractive_index": {"mean": 1.561, "standard_error": 0.009, "cells": 4}, "static_dielectric_constant": {"mean": 5.212, "standard_error": 0.211, "cells": 4}, "tauc_gap_ev": {"mean": 6.183, "standard_error": 0.099, "cells": 4}, "mean_coordination": {"mean": 4.16, "standard_error": 0.034, "cells": 6}, "mean_bond_length_angstrom": {"mean": 1.708, "standard_error": 0.006, "cells": 6}, "formation_energy_ev_per_atom": {"mean": -3.035, "standard_error": 0.009, "cells": 6}, "reuss_lower_bound_on_youngs_modulus_gpa": 49.169, "neighbours": {"B": {"O": {"number": 2.938, "median_distance_angstrom": 1.367}}, "O": {"B": {"number": 0.12, "median_distance_angstrom": 1.367}, "Si": {"number": 1.472, "median_distance_angstrom": 1.623}, "Zr": {"number": 0.531, "median_distance_angstrom": 2.022}}, "Si": {"O": {"number": 4.007, "median_distance_angstrom": 1.623}}, "Zr": {"O": {"number": 5.2, "median_distance_angstrom": 2.022}}}, "spectrum": {"note": "Near and below the gap it includes the defect states that so fast a quench leaves.", "photon_energy_ev": [5.2, 5.7, 6.2, 6.7, 7.2, 7.7, 8.2, 8.7, 9.2], "epsilon_2": [0.0, 0.001, 0.034, 0.224, 0.81, 1.097, 1.22, 1.246, 1.473]}, "notes_on_the_results": {"remarks": ["Cell 5 gave no elastic constants. They came out unstable, which this method's noise can cause.", "HSE06's highest filled and lowest empty levels at Γ, which may be a defect's, lie 5.43, 5.54, 5.98, 6.00 eV apart in the cells. It puts the six levels on each side of the gap 1.21 eV further apart, on average, than r²SCAN does.", "Tauc's line is fitted to the cells' mean r²SCAN spectrum of independent electrons, raised by that much, where α is 30,000 to 200,000 cm⁻¹. α first reaches 10,000 cm⁻¹ at 6.30 eV and 100,000 cm⁻¹ at 7.00 eV.", "The cells' own indices are 1.546, 1.584, 1.562, 1.551, and those cells' mean density is 2.618 g/cm³."]}, "run_times": ["melt and quench on the learned potential PET-MAD-S 1.6 (with VASP's single points, to correct its pressure), 6 runs (98 to 100 atoms): 2,678 to 8,855 s each on 4 vCPUs (AMD EPYC, Intel Xeon).", "r²SCAN+rVV10 relaxation in VASP, 6 runs (98 to 100 atoms): 296 to 762 s each on 16 vCPUs (AMD EPYC, Intel Xeon).", "r²SCAN response to a field in VASP, 4 runs (98 to 100 atoms): 759 to 3,387 s each on 16 vCPUs (AMD EPYC, Intel Xeon).", "r²SCAN+rVV10 force constants in VASP, 4 runs (98 to 100 atoms): 410 to 549 s each on 16 vCPUs (AMD EPYC).", "r²SCAN+rVV10 elastic constants in VASP, 5 runs (98 to 100 atoms): 665 to 994 s each on 16 vCPUs (AMD EPYC, Intel Xeon).", "HSE06 levels in VASP, 4 runs (98 to 100 atoms): 159 to 238 s each on 16 vCPUs (AMD EPYC, Intel Xeon).", "r²SCAN optical spectrum in VASP, 4 runs (98 to 100 atoms): 718 to 1,317 s each on 16 vCPUs (AMD EPYC).", "r²SCAN response to a field in VASP (again, by damped steps, as the Born charges had missed their sum rule) (98 atoms): 1,080 s on 16 vCPUs (Intel Xeon).", "r²SCAN+rVV10 elastic constants in VASP, with no result: 1,149 s on 16 vCPUs (AMD EPYC)."]}